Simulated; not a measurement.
{"material": "amorphous Si₇₇Zr₁₄B₉ oxide", "family": "silicate glasses and oxynitrides", "design": {"base": "Si", "second": "B", "second_percent": 9, "third": "Zr", "third_percent": 14, "fourth": null, "fourth_percent": 0, "nitrogen": 0}, "nominal_atomic_percent": {"B": 3.05, "O": 66.16, "Si": 26.06, "Zr": 4.74}, "method": "One cell of this glass, which learned potentials quenched from the melt and DFT then relaxed. One cell's values scatter about the glass's. Springs kept the hot anions from pairing. So fast a quench leaves more disorder than a real glass has, and the composition may really crystallise or unmix. VASP then calculated the cells in r²SCAN+rVV10 at one k-point, without spin. A cell counts as relaxed if no force is over 0.15 eV/Å. A learned potential proposes how the ions follow a strain or a field, and directions in which it slides are pinned. That can leave one cell's modulus a fifth too high. The moduli are Voigt's averages, an upper bound. Neighbours are counted within 1.32 times the cation's usual distance to its three nearest anions, and their means are over the cations. The mean bond length averages each kind of bond's median. The formation energy is from the elements' crystals and molecules, whose runs had their own cutoff and k-meshes, with no correction. The electrons' responses are plain r²SCAN's. The spectrum is of independent electrons on a finer mesh, with the empty bands raised by HSE06's shift. Tauc's line is fitted where α is 30,000 to 200,000 per cm, and no gap is given where it ends well below the cells' lowest transitions. The index is at 633 nm, from ε∞ in a finite field, with that spectrum's dispersion.", "check_against_measurements": {"summary": "Against measurements on dense films and bulk glasses of oxides and oxynitrides, this method's mean error, and its root-mean-square error in a change, were: density 1% low and 5% (45 cases); Young's modulus 18% low and 21% (29 cases); index 1% high and 3% (34 cases); dielectric constant κ 3% low and 37% (76 cases); Tauc gap 13% low and 23% (31 cases, and 1 with no value). Over amorphous materials of all sorts, they were 1% high and 2% for 50 bond lengths, and 1% high and 13% for 53 coordination numbers. No formation energy or thermal conductivity was compared.", "properties": {"density": {"bar": "met", "least_change_taken_as_resolved": "12%"}, "Young's modulus": {"bar": "missed, with an error in a change of 21% (23% among films), against a bar of 11% and 64% for predicting no change", "least_change_taken_as_resolved": "26%"}, "refractive index": {"bar": "missed, with an error in a change of 4.1% among films, against a bar of 3.5% and 19% for predicting no change", "least_change_taken_as_resolved": "7%"}, "dielectric constant κ": {"bar": "missed, with an error in a change of 37% (45% among films), against a bar of 15% and 90% for predicting no change", "least_change_taken_as_resolved": "57%"}, "Tauc gap": {"bar": "missed, with an error in a change of 23%, against a bar of 9% and 39% for predicting no change", "least_change_taken_as_resolved": "26%"}, "mean bond length": {"bar": "missed, with an error in a change of 2.7% among films, against a bar of 2% and 22% for predicting no change", "least_change_taken_as_resolved": "4%"}, "mean coordination number": {"bar": "missed, with an error in a change of 13% (15% among films), against a bar of 10% and 69% for predicting no change", "least_change_taken_as_resolved": "17%"}}}, "atoms_in_the_cell": {"B": 4, "O": 66, "Si": 26, "Zr": 4}, "density_g_per_cm3": 2.56, "youngs_modulus_gpa": 58.765, "mean_coordination": 4.0, "mean_bond_length_angstrom": 1.654, "formation_energy_ev_per_atom": -2.976, "bulk_modulus_gpa": 35.355, "shear_modulus_gpa": 24.025, "failures": [], "structure_from_the_learned_potential": {"cubic_cell_side_angstrom": 11.327, "positions_angstrom": {"B": [[1.122, 7.111, 5.329], [10.883, 1.478, 11.183], [7.052, 6.676, 7.405], [4.321, 3.44, 5.75]], "O": [[8.908, 4.844, 1.732], [10.829, 1.705, 9.833], [4.474, 1.821, 0.157], [11.258, 5.134, 3.022], [7.93, 1.232, 2.224], [6.584, 3.944, 0.367], [9.949, 9.88, 7.448], [2.829, 7.553, 11.123], [4.804, 2.025, 8.812], [2.181, 3.763, 3.136], [2.948, 11.3, 1.482], [5.801, 9.514, 5.523], [3.798, 9.065, 7.269], [9.2, 8.162, 9.862], [10.001, 4.564, 9.469], [3.947, 4.762, 5.717], [10.441, 0.422, 2.629], [6.974, 7.522, 8.419], [6.767, 9.16, 10.58], [6.387, 0.374, 4.18], [1.483, 6.471, 6.442], [2.431, 9.581, 9.508], [6.853, 3.581, 8.825], [0.247, 0.573, 7.44], [4.1, 1.986, 2.72], [7.996, 6.628, 6.452], [10.203, 5.359, 6.883], [5.14, 10.756, 9.173], [5.487, 3.144, 6.405], [7.947, 10.926, 6.063], [3.473, 6.03, 7.978], [5.59, 0.053, 1.722], [11.05, 10.419, 5.183], [0.643, 4.032, 0.826], [7.937, 4.026, 6.44], [7.587, 9.943, 2.538], [5.511, 0.458, 6.751], [1.351, 7.264, 8.993], [7.042, 0.664, 10.485], [1.004, 9.319, 3.232], [10.734, 2.949, 7.526], [4.65, 7.23, 5.757], [7.669, 7.295, 2.236], [7.34, 6.582, 10.769], [1.983, 7.1, 4.263], [7.601, 10.228, 8.55], [9.065, 0.983, 8.012], [5.994, 5.605, 7.273], [1.056, 4.793, 8.328], [10.52, 6.509, 0.149], [0.359, 8.747, 10.892], [3.322, 9.302, 4.648], [1.707, 1.261, 3.603], [1.313, 9.602, 7.123], [0.509, 0.742, 0.408], [3.095, 0.193, 7.809], [9.498, 8.845, 1.019], [3.526, 2.534, 5.147], [3.285, 8.215, 2.243], [2.197, 5.923, 1.717], [9.612, 8.733, 3.552], [11.296, 7.823, 5.243], [4.816, 6.316, 1.181], [9.901, 2.162, 0.646], [9.748, 2.918, 3.211], [9.079, 5.235, 4.424]], "Si": [[8.52, 8.647, 2.32], [10.562, 1.541, 8.253], [6.621, 10.599, 9.798], [10.81, 4.444, 8.085], [8.85, 5.293, 6.008], [6.888, 0.058, 2.66], [4.64, 0.608, 8.137], [9.494, 1.635, 2.225], [6.593, 3.885, 7.321], [7.589, 7.916, 9.907], [4.421, 5.949, 6.677], [1.841, 6.146, 7.968], [3.343, 6.94, 1.208], [4.248, 0.941, 1.469], [1.752, 8.288, 10.184], [10.224, 8.058, 11.138], [8.633, 10.83, 7.514], [6.389, 11.028, 5.635], [11.317, 10.448, 6.79], [2.653, 9.982, 7.966], [1.28, 4.69, 2.181], [10.968, 9.087, 4.273], [2.862, 2.386, 3.658], [9.737, 4.539, 3.123], [2.453, 8.478, 3.563], [4.385, 8.831, 5.793]], "Zr": [[6.758, 5.772, 1.093], [10.221, 4.59, 0.099], [1.083, 0.041, 2.198], [6.04, 2.438, 10.427]]}}, "structure_relaxed_by_dft": {"cubic_cell_side_angstrom": 11.249, "positions_angstrom": {"B": [[1.153, 7.031, 5.347], [10.749, 1.498, 11.089], [7.005, 6.613, 7.372], [4.319, 3.355, 5.716]], "O": [[8.841, 4.808, 1.683], [10.68, 1.833, 9.757], [4.426, 1.748, 0.043], [11.202, 5.088, 2.938], [7.819, 1.234, 2.229], [6.571, 3.892, 0.322], [9.86, 9.82, 7.394], [2.89, 7.592, 11.042], [4.753, 2.112, 8.664], [2.19, 3.713, 3.039], [2.89, 11.148, 1.382], [5.758, 9.392, 5.519], [3.779, 9.003, 7.306], [9.182, 8.158, 9.801], [9.82, 4.613, 9.33], [3.83, 4.621, 5.929], [10.335, 0.399, 2.602], [6.923, 7.448, 8.394], [6.728, 9.105, 10.511], [6.214, 0.335, 4.114], [1.6, 6.474, 6.474], [2.375, 9.638, 9.499], [6.943, 3.441, 8.691], [0.237, 0.596, 7.426], [4.069, 1.921, 2.595], [7.918, 6.62, 6.387], [10.195, 5.425, 6.774], [5.076, 10.76, 9.149], [5.58, 3.096, 6.203], [7.887, 10.867, 5.953], [3.473, 6.006, 8.121], [5.534, 11.223, 1.618], [10.994, 10.362, 5.152], [0.641, 3.967, 0.735], [7.98, 4.031, 6.339], [7.523, 9.862, 2.564], [5.467, 0.448, 6.698], [1.309, 7.299, 8.999], [7.052, 0.669, 10.409], [0.989, 9.199, 3.225], [10.647, 2.99, 7.42], [4.6, 7.106, 5.835], [7.585, 7.208, 2.308], [7.391, 6.535, 10.74], [1.957, 6.963, 4.229], [7.492, 10.164, 8.435], [8.97, 1.009, 7.919], [5.986, 5.503, 7.28], [1.02, 4.812, 8.353], [10.483, 6.45, 0.144], [0.382, 8.739, 10.959], [3.263, 9.165, 4.697], [1.689, 1.202, 3.507], [1.3, 9.543, 7.103], [0.437, 0.7, 0.335], [3.053, 0.242, 7.723], [9.403, 8.745, 1.064], [3.555, 2.479, 5.03], [3.299, 8.141, 2.267], [2.182, 5.887, 1.619], [9.532, 8.629, 3.598], [0.002, 7.756, 5.28], [4.812, 6.259, 1.161], [9.785, 2.169, 0.661], [9.649, 2.909, 3.217], [9.04, 5.302, 4.334]], "Si": [[8.441, 8.558, 2.371], [10.455, 1.596, 8.173], [6.572, 10.539, 9.727], [10.714, 4.482, 7.998], [8.831, 5.34, 5.918], [6.786, 0.035, 2.619], [4.591, 0.658, 8.066], [9.386, 1.627, 2.229], [6.639, 3.802, 7.201], [7.572, 7.868, 9.855], [4.376, 5.847, 6.793], [1.841, 6.153, 8.026], [3.351, 6.91, 1.184], [4.194, 0.865, 1.353], [1.75, 8.321, 10.178], [10.171, 8.005, 11.104], [8.546, 10.774, 7.421], [6.313, 10.925, 5.572], [11.238, 10.396, 6.763], [2.626, 9.957, 7.943], [1.287, 4.638, 2.082], [10.897, 8.997, 4.293], [2.853, 2.325, 3.563], [9.678, 4.527, 3.071], [2.431, 8.36, 3.57], [4.348, 8.711, 5.831]], "Zr": [[6.745, 5.71, 1.117], [10.124, 4.536, 0.03], [1.034, 11.222, 2.112], [6.023, 2.421, 10.304]]}}, "run_times": ["melt and quench on the learned potential PET-MAD-S 1.6 (with VASP's single points, to correct its pressure), 6 runs (98 to 103 atoms): 3,771 to 7,371 s each on 4 vCPUs (AMD EPYC, Intel Xeon).", "r²SCAN+rVV10 relaxation in VASP, 6 runs (98 to 103 atoms): 345 to 954 s each on 16 vCPUs (AMD EPYC).", "r²SCAN response to a field in VASP, 4 runs (98 to 103 atoms): 868 to 2,184 s each on 16 vCPUs (AMD EPYC, Intel Xeon).", "r²SCAN+rVV10 force constants in VASP, 4 runs (98 to 103 atoms): 381 to 605 s each on 16 vCPUs (AMD EPYC, Intel Xeon).", "r²SCAN+rVV10 elastic constants in VASP, 6 runs (98 to 103 atoms): 835 to 1,547 s each on 16 vCPUs (AMD EPYC).", "HSE06 levels in VASP, 4 runs (98 to 103 atoms): 143 to 206 s each on 16 vCPUs (AMD EPYC, Intel Xeon).", "r²SCAN optical spectrum in VASP, 4 runs (98 to 103 atoms): 569 to 957 s each on 16 vCPUs (AMD EPYC).", "r²SCAN response to a field in VASP (again, by damped steps, as the Born charges had missed their sum rule) (98 atoms): 1,142 s on 16 vCPUs (Intel Xeon)."]}